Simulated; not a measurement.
{"material": "amorphous Si₇₉B₁₃Al₈ oxide", "family": "silicate glasses and oxynitrides", "design": {"base": "Si", "second": "Al", "second_percent": 8, "third": "B", "third_percent": 13, "fourth": null, "fourth_percent": 0, "nitrogen": 0}, "nominal_atomic_percent": {"Al": 2.76, "B": 4.49, "O": 65.46, "Si": 27.29}, "method": "One cell of this glass, which learned potentials quenched from the melt and DFT then relaxed. One cell's values scatter about the glass's. Springs kept the hot anions from pairing. So fast a quench leaves more disorder than a real glass has, and the composition may really crystallise or unmix. VASP then calculated the cells in r²SCAN+rVV10 at one k-point, without spin. A cell counts as relaxed if no force is over 0.15 eV/Å. A learned potential proposes how the ions follow a strain or a field, and directions in which it slides are pinned. That can leave one cell's modulus a fifth too high. The moduli are Voigt's averages, an upper bound. Neighbours are counted within 1.32 times the cation's usual distance to its three nearest anions, and their means are over the cations. The mean bond length averages each kind of bond's median. The formation energy is from the elements' crystals and molecules, whose runs had their own cutoff and k-meshes, with no correction. The electrons' responses are plain r²SCAN's. The spectrum is of independent electrons on a finer mesh, with the empty bands raised by HSE06's shift. Tauc's line is fitted where α is 30,000 to 200,000 per cm, and no gap is given where it ends well below the cells' lowest transitions. The index is at 633 nm, from ε∞ in a finite field, with that spectrum's dispersion.", "check_against_measurements": {"summary": "Against measurements on dense films and bulk glasses of oxides and oxynitrides, this method's mean error, and its root-mean-square error in a change, were: density 1% low and 5% (45 cases); Young's modulus 18% low and 21% (29 cases); index 1% high and 3% (34 cases); dielectric constant κ 3% low and 37% (76 cases); Tauc gap 13% low and 23% (31 cases, and 1 with no value). Over amorphous materials of all sorts, they were 1% high and 2% for 50 bond lengths, and 1% high and 13% for 53 coordination numbers. No formation energy or thermal conductivity was compared.", "properties": {"density": {"bar": "met", "least_change_taken_as_resolved": "12%"}, "Young's modulus": {"bar": "missed, with an error in a change of 21% (23% among films), against a bar of 11% and 64% for predicting no change", "least_change_taken_as_resolved": "26%"}, "refractive index": {"bar": "missed, with an error in a change of 4.1% among films, against a bar of 3.5% and 19% for predicting no change", "least_change_taken_as_resolved": "7%"}, "dielectric constant κ": {"bar": "missed, with an error in a change of 37% (45% among films), against a bar of 15% and 90% for predicting no change", "least_change_taken_as_resolved": "57%"}, "Tauc gap": {"bar": "missed, with an error in a change of 23%, against a bar of 9% and 39% for predicting no change", "least_change_taken_as_resolved": "26%"}, "mean bond length": {"bar": "missed, with an error in a change of 2.7% among films, against a bar of 2% and 22% for predicting no change", "least_change_taken_as_resolved": "4%"}, "mean coordination number": {"bar": "missed, with an error in a change of 13% (15% among films), against a bar of 10% and 69% for predicting no change", "least_change_taken_as_resolved": "17%"}}}, "atoms_in_the_cell": {"Al": 3, "B": 5, "O": 66, "Si": 27}, "density_g_per_cm3": 2.199, "youngs_modulus_gpa": 66.044, "mean_coordination": 3.857, "mean_bond_length_angstrom": 1.599, "formation_energy_ev_per_atom": -2.929, "bulk_modulus_gpa": 39.612, "shear_modulus_gpa": 27.02, "failures": [], "structure_from_the_learned_potential": {"cubic_cell_side_angstrom": 11.39, "positions_angstrom": {"Al": [[3.674, 10.941, 6.56], [10.89, 7.682, 1.469], [6.085, 6.511, 4.063]], "B": [[2.455, 7.689, 0.862], [5.286, 6.456, 6.44], [7.769, 5.358, 9.047], [2.447, 5.309, 9.353], [1.233, 10.905, 8.121]], "O": [[3.489, 9.56, 2.781], [8.326, 9.899, 2.492], [5.028, 5.234, 7.05], [4.737, 3.355, 4.815], [5.903, 5.085, 3.161], [1.405, 7.707, 1.522], [2.195, 5.506, 5.935], [1.172, 0.706, 2.706], [7.602, 9.481, 5.097], [8.576, 5.124, 10.121], [1.848, 4.613, 8.342], [1.822, 10.621, 9.347], [6.422, 5.448, 9.282], [0.364, 3.523, 6.428], [1.326, 3.219, 3.363], [1.735, 5.761, 10.426], [5.477, 8.407, 9.783], [2.042, 11.216, 7.098], [9.888, 0.422, 1.248], [6.735, 6.447, 5.783], [5.474, 9.186, 1.069], [2.35, 7.768, 4.457], [5.078, 7.607, 7.258], [5.955, 10.36, 3.367], [9.057, 10.588, 6.828], [3.826, 10.129, 10.781], [10.452, 10.776, 3.584], [11.276, 10.802, 8.105], [8.281, 5.508, 7.766], [1.442, 10.153, 4.426], [3.787, 5.602, 9.371], [3.875, 0.972, 9.335], [4.92, 3.313, 8.815], [10.818, 6.584, 0.138], [3.554, 7.67, 0.198], [8.943, 0.188, 9.189], [9.44, 3.136, 0.578], [4.227, 10.041, 8.158], [4.548, 1.01, 6.303], [5.016, 2.313, 11.262], [9.983, 7.141, 2.855], [4.658, 0.263, 1.524], [3.854, 9.714, 5.392], [2.686, 5.471, 3.329], [6.76, 7.846, 3.276], [9.767, 2.769, 4.913], [0.138, 5.404, 3.886], [2.857, 2.983, 6.505], [6.506, 1.294, 9.263], [7.243, 3.27, 4.475], [6.744, 9.605, 7.671], [10.601, 9.345, 1.273], [8.506, 2.032, 2.669], [9.308, 6.071, 5.284], [8.82, 2.702, 9.501], [3.089, 1.475, 4.242], [0.954, 4.828, 1.333], [10.142, 1.591, 7.222], [9.128, 4.601, 3.16], [8.606, 7.951, 6.972], [0.332, 1.071, 5.192], [5.63, 2.572, 2.426], [7.799, 1.223, 0.072], [11.034, 4.22, 10.365], [4.537, 6.54, 5.079], [3.1, 2.301, 1.683]], "Si": [[5.436, 8.839, 8.195], [2.801, 9.314, 4.263], [8.278, 6.459, 6.456], [0.397, 5.349, 11.264], [10.883, 2.241, 5.934], [4.869, 10.222, 2.214], [8.699, 3.171, 3.797], [0.487, 11.37, 4.002], [8.003, 9.416, 6.632], [8.923, 1.706, 1.156], [2.19, 1.924, 2.967], [9.87, 0.129, 7.851], [1.81, 4.162, 6.784], [5.861, 3.574, 3.684], [3.399, 10.845, 9.427], [8.016, 1.33, 9.853], [9.473, 3.816, 10.486], [5.045, 4.905, 8.623], [2.909, 6.29, 4.722], [4.681, 8.819, 11.127], [9.817, 10.432, 2.121], [4.637, 1.868, 1.378], [1.259, 4.759, 2.916], [9.966, 5.851, 3.786], [7.226, 9.362, 3.538], [5.099, 1.982, 9.683], [3.848, 2.202, 5.501]]}}, "structure_relaxed_by_dft": {"cubic_cell_side_angstrom": 11.375, "positions_angstrom": {"Al": [[3.675, 10.926, 6.554], [10.888, 7.672, 1.461], [6.076, 6.514, 4.054]], "B": [[2.468, 7.652, 0.887], [5.279, 6.445, 6.427], [7.771, 5.355, 9.034], [2.453, 5.307, 9.346], [1.222, 10.882, 8.099]], "O": [[3.495, 9.539, 2.77], [8.32, 9.888, 2.47], [5.03, 5.218, 7.029], [4.714, 3.356, 4.796], [5.898, 5.088, 3.154], [1.408, 7.666, 1.532], [2.198, 5.496, 5.923], [1.163, 0.712, 2.703], [7.603, 9.471, 5.073], [8.583, 5.13, 10.11], [1.85, 4.616, 8.333], [1.801, 10.598, 9.331], [6.422, 5.428, 9.266], [0.364, 3.526, 6.423], [1.329, 3.214, 3.396], [1.742, 5.75, 10.427], [5.475, 8.388, 9.767], [2.044, 11.199, 7.083], [9.881, 0.427, 1.246], [6.729, 6.452, 5.769], [5.489, 9.2, 1.056], [2.344, 7.757, 4.441], [5.055, 7.589, 7.249], [5.956, 10.379, 3.353], [9.023, 10.6, 6.819], [3.8, 10.082, 10.767], [10.437, 10.755, 3.581], [11.251, 10.779, 8.072], [8.285, 5.511, 7.754], [1.446, 10.142, 4.414], [3.794, 5.603, 9.355], [3.858, 0.958, 9.337], [4.905, 3.301, 8.793], [10.808, 6.559, 0.144], [3.576, 7.643, 0.236], [8.941, 0.193, 9.197], [9.424, 3.133, 0.583], [4.208, 10.019, 8.15], [4.562, 1.005, 6.304], [5.007, 2.326, 11.243], [9.965, 7.142, 2.842], [4.637, 0.275, 1.511], [3.859, 9.698, 5.386], [2.691, 5.461, 3.314], [6.724, 7.854, 3.257], [9.749, 2.779, 4.919], [0.14, 5.408, 3.873], [2.855, 2.97, 6.501], [6.485, 1.271, 9.259], [7.227, 3.276, 4.48], [6.714, 9.598, 7.639], [10.619, 9.339, 1.268], [8.494, 2.025, 2.68], [9.296, 6.067, 5.268], [8.778, 2.708, 9.499], [3.09, 1.454, 4.242], [0.952, 4.787, 1.333], [10.127, 1.603, 7.233], [9.116, 4.594, 3.149], [8.592, 7.955, 6.96], [0.32, 1.069, 5.195], [5.633, 2.573, 2.418], [7.777, 1.219, 0.087], [11.03, 4.191, 10.351], [4.53, 6.534, 5.064], [3.095, 2.32, 1.695]], "Si": [[5.417, 8.823, 8.18], [2.804, 9.302, 4.255], [8.272, 6.459, 6.445], [0.402, 5.324, 11.253], [10.864, 2.247, 5.938], [4.867, 10.224, 2.202], [8.682, 3.17, 3.802], [0.483, 11.358, 4.003], [7.982, 9.418, 6.614], [8.908, 1.704, 1.165], [2.188, 1.922, 2.975], [9.85, 0.134, 7.846], [1.813, 4.156, 6.78], [5.849, 3.577, 3.676], [3.378, 10.817, 9.422], [7.993, 1.324, 9.85], [9.46, 3.814, 10.477], [5.045, 4.892, 8.605], [2.907, 6.279, 4.709], [4.684, 8.793, 11.118], [9.815, 10.417, 2.111], [4.628, 1.881, 1.372], [1.261, 4.746, 2.916], [9.951, 5.849, 3.772], [7.216, 9.363, 3.519], [5.081, 1.974, 9.667], [3.851, 2.193, 5.499]]}}, "run_times": ["melt and quench on the learned potential PET-MAD-S 1.6 (with VASP's single points, to correct its pressure), 6 runs (99 to 101 atoms): 3,811 to 7,491 s each on 4 vCPUs (AMD EPYC, Intel Xeon).", "r²SCAN+rVV10 relaxation in VASP, 6 runs (99 to 101 atoms): 210 to 999 s each on 16 vCPUs (AMD EPYC, Intel Xeon).", "r²SCAN response to a field in VASP, 4 runs (99 to 101 atoms): 1,143 to 1,663 s each on 16 vCPUs (AMD EPYC).", "r²SCAN response to a field in VASP (again, by damped steps, as the Born charges had missed their sum rule), 3 runs (99 to 101 atoms): 1,218 to 2,412 s each on 16 vCPUs (AMD EPYC, Intel Xeon).", "r²SCAN+rVV10 force constants in VASP, 4 runs (99 to 101 atoms): 699 to 860 s each on 16 vCPUs (AMD EPYC, Intel Xeon).", "r²SCAN+rVV10 elastic constants in VASP, 6 runs (99 to 101 atoms): 517 to 1,302 s each on 16 vCPUs (AMD EPYC, Intel Xeon).", "HSE06 levels in VASP, 4 runs (99 to 101 atoms): 117 to 181 s each on 16 vCPUs (AMD EPYC, Intel Xeon).", "r²SCAN optical spectrum in VASP, 4 runs (99 to 101 atoms): 416 to 718 s each on 16 vCPUs (AMD EPYC, Intel Xeon)."]}